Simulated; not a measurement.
{"formula": "Y2FeIr4P3", "space_group": "P-4m2", "property": "magnetic ground state among collinear orders", "method": {"name": "r²SCAN", "program": "dft", "known_error": "On metals of V to Ni other than oxides and halides in our tests, it told rightly whether a magnet has a net moment or is an antiferromagnet in 82 of 96, made strong magnets' net moments 14% too large on average, and gave moments to 13 of 22 that have no magnetic order. Its competing phases and elements may have used any of our builds. Put on one zero, their energies agreed within 0.13 meV per atom in nine of ten, but about one magnetic run in fifty ended in another state."}, "notes": ["The moments are spins alone, and a site's is that within a sphere whose radius is about 0.4 of its atom's shortest bond.", "A label such as Ir3 counts that element's sites, in the structure's order.", "The values with spin–orbit coupling rest on a further run, with no atom moved and the spins started along c. All the others leave it out.", "r²SCAN puts the magnetic metals Cr, Fe and Co too low in energy beside many of their compounds, so one that has been made can seem unstable, most of all where that element is among its competing phases.", "Plain r²SCAN's moments in the antiferromagnetic metals that we tested were about right where the measured ones are large, but 1 to 2 μB too high where those are about 2 μB or less. Plain r²SCAN also gives moments, small or large, to many metals that have no magnetic order."], "caution": "Some of these results are doubtful; see the notes after them.", "values": {"magnetic_order": "antiferromagnetic", "kind_of_order_is_decided_in_this_method": false, "net_moment_μB_per_formula_unit": 0.0, "site_moments_μB": {"Y": [0.05, -0.05], "Fe": [2.74, -2.74], "Ir3": [0.12, -0.12]}, "with_spin_orbit": {"sizes_of_spin_moments_μB": {"Fe": 2.74}}, "without_it_on_the_same_k_points": {"sizes_of_spin_moments_μB": {"Fe": 2.74}}, "list_of_orders": [{"order": "the ground state's order (spins opposed in none of the Fe–Fe pairs at 4.03 Å and all at 9.87 Å)", "energy_meV_per_magnetic_atom": -2.5}, {"order": "spins opposed in none of the Fe–Fe pairs at 4.03 Å and half at 9.87 Å", "energy_meV_per_magnetic_atom": -1.9}, {"order": "parallel spins", "energy_meV_per_magnetic_atom": 0}, {"order": "spins opposed in 1/4 of the Fe–Fe pairs at 4.03 Å and all at 9.87 Å", "energy_meV_per_magnetic_atom": 33}, {"order": "spins opposed in all of the Fe–Fe pairs at 4.03 Å and none at 9.87 Å", "energy_meV_per_magnetic_atom": 114}]}, "structure": {"cell": {"a": 4.032, "c": 9.87}, "sites": [["Y", "2g", 0, 0.5, 0.2478], ["Fe", "1a", 0, 0, 0], ["Ir", "1c", 0.5, 0.5, 0.5], ["Ir", "1d", 0, 0, 0.5], ["Ir", "2g", 0, 0.5, 0.8674], ["P", "1b", 0.5, 0.5, 0], ["P", "2g", 0, 0.5, 0.638]], "relaxed_in": "r²SCAN", "starting_structure": "a calculated one from the Alexandria database"}, "ground_state": {"method": "r²SCAN", "program": "dft", "energy_above_hull_meV_per_atom": 35}, "notes_on_the_results": {"notes": ["By their coarse meshes of k-points, the list's energies can be several meV off.", "The magnetic order is undecided, since the lowest states are too close to rank with confidence. One of them has a net moment of 2.5 μB per formula unit, and the values are for another. Spins are parallel out to 9.02 Å, and opposed in all of the Fe–Fe pairs at 9.87 Å and in all at 10.66 Å. The spins form alternating (001) layers, 9.9 Å apart.", "This is the lowest state found from nine collinear starts. The list's distances and energies, per Fe, are from rougher runs with fewer k-points, on the structure relaxed from parallel spins. With the full k-points, and relaxed only where that promised a gain, this state lies 1.8 meV per Fe below parallel spins. Relaxing this order promised next to no gain, so its structure is the one to which the parallel start relaxed. The list leaves out further states, from +42 up."]}}